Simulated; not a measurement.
{"series": "Loss of X from TeX as a radical, in the gas", "what_changes": "the ligand X", "about": "These values are gathered from the members' own records, and the series may have further members that aren't given here. A pair of members is compared in the methods that have both. The methods disagree on it if two put it in opposite orders, each by more than any stated margin, and it's otherwise too close to tell if one is within that margin. Signs are counted likewise. A percentage is null where the mean size is within the margin. Agreement between methods doesn't show that they're right.", "quantities": [{"quantity": "the reaction's enthalpy at 298 K, in kJ/mol", "methods_and_checks": ["Single points, in Gaussian bases, on PBE0-D3(BJ) structures, with shared vibrational and spin–orbit terms. CCSD(T) is in a triple-zeta basis, with MP2's correction to quadruple zeta. A member may never have been made. The check that follows covers only the members that are marked as within it. On 36 measured main-group bond enthalpies (nearly all to H, halogens or alkyls, and none of them to Ga or In), ωB97M-V is off by a mean of 10 kJ/mol (3.1%), and passes the marks that were set beforehand."], "members": [{"member": "TeH (X = H)", "note": "It's within the check. TeH has a degenerate ground state, whose spin–orbit lowering (about 22 kJ/mol to first order) is treated only roughly, and may be missed in part or wholly. Every method shares that error. Te has a degenerate ground state, whose spin–orbit lowering (about 27 kJ/mol to first order) is treated only roughly, and may be missed in part or wholly. Every method shares that error.", "ωB97M-V": 272.9, "PBE0-D3(BJ)": 270.8, "r²SCAN-D4": 274.4, "ωB97M(2)": 274.5, "CCSD(T)": 272.6}, {"member": "TeMe (X = Me)", "note": "It's within the check. TeMe has a degenerate ground state, whose spin–orbit lowering (about 22 kJ/mol to first order) is treated only roughly, and may be missed in part or wholly. Every method shares that error. Te has a degenerate ground state, whose spin–orbit lowering (about 27 kJ/mol to first order) is treated only roughly, and may be missed in part or wholly. Every method shares that error.", "ωB97M-V": 228.0, "PBE0-D3(BJ)": 231.1, "r²SCAN-D4": 215.7, "ωB97M(2)": 232.2, "CCSD(T)": 224.3}, {"member": "TeF (X = F)", "note": "It's within the check. TeF has a degenerate ground state, whose spin–orbit lowering (about 22 kJ/mol to first order) is treated only roughly, and may be missed in part or wholly. Every method shares that error. Te has a degenerate ground state, whose spin–orbit lowering (about 27 kJ/mol to first order) is treated only roughly, and may be missed in part or wholly. Every method shares that error.", "ωB97M-V": 344.8, "PBE0-D3(BJ)": 338.8, "r²SCAN-D4": 347.2, "ωB97M(2)": 343.1, "CCSD(T)": 332.9}, {"member": "TeCl (X = Cl)", "note": "It's within the check. TeCl has a degenerate ground state, whose spin–orbit lowering (about 22 kJ/mol to first order) is treated only roughly, and may be missed in part or wholly. Every method shares that error. Te has a degenerate ground state, whose spin–orbit lowering (about 27 kJ/mol to first order) is treated only roughly, and may be missed in part or wholly. Every method shares that error.", "ωB97M-V": 262.6, "PBE0-D3(BJ)": 269.4, "r²SCAN-D4": 268.9, "ωB97M(2)": 259.3, "CCSD(T)": 249.5}, {"member": "TeBr (X = Br)", "note": "It's within the check. TeBr has a degenerate ground state, whose spin–orbit lowering (about 23 kJ/mol to first order) is treated only roughly, and may be missed in part or wholly. Every method shares that error. Te has a degenerate ground state, whose spin–orbit lowering (about 27 kJ/mol to first order) is treated only roughly, and may be missed in part or wholly. Every method shares that error.", "ωB97M-V": 210.7, "PBE0-D3(BJ)": 229.2, "r²SCAN-D4": 229.2, "ωB97M(2)": 218.8, "CCSD(T)": 211.3}, {"member": "TeI (X = I)", "note": "It's within the check. TeI has a degenerate ground state, whose spin–orbit lowering (about 25 kJ/mol to first order) is treated only roughly, and may be missed in part or wholly. Every method shares that error. Te has a degenerate ground state, whose spin–orbit lowering (about 27 kJ/mol to first order) is treated only roughly, and may be missed in part or wholly. Every method shares that error.", "ωB97M-V": 166.0, "PBE0-D3(BJ)": 189.8, "r²SCAN-D4": 186.4, "ωB97M(2)": 178.0, "CCSD(T)": 171.9}, {"member": "Te(NMe2) (X = NMe2, dimethylamido)", "note": "Te has a degenerate ground state, whose spin–orbit lowering (about 27 kJ/mol to first order) is treated only roughly, and may be missed in part or wholly. Every method shares that error.", "ωB97M-V": 181.6, "PBE0-D3(BJ)": 187.4, "r²SCAN-D4": 177.4, "ωB97M(2)": 195.2, "CCSD(T)": 185.4}, {"member": "Te(OH) (X = OH, hydroxo)", "note": "Te has a degenerate ground state, whose spin–orbit lowering (about 27 kJ/mol to first order) is treated only roughly, and may be missed in part or wholly. Every method shares that error.", "ωB97M-V": 249.3, "PBE0-D3(BJ)": 248.4, "r²SCAN-D4": 249.5, "ωB97M(2)": 255.4, "CCSD(T)": 244.7}], "agreement": {"margin": 4.0, "all methods": {"on_each_member's_sign": {"agree": 8, "disagree": 0}, "on_each_pair's_order": {"agree": 24, "disagree": 2, "too_close_to_tell": 2}}, "PBE0-D3(BJ) against ωB97M-V": {"on_each_member's_sign": {"agree": 8, "disagree": 0}, "on_each_pair's_order": {"agree": 25, "disagree": 0, "too_close_to_tell": 3}, "mean_difference": 6.12, "mean_absolute_difference_as_percent_of_the_mean_size": 3.5, "mean_absolute_difference_in_changes_between_members_as_percent_of_their_mean_size": 17.9}, "r²SCAN-D4 against ωB97M-V": {"on_each_member's_sign": {"agree": 8, "disagree": 0}, "on_each_pair's_order": {"agree": 26, "disagree": 2}, "mean_difference": 4.1, "mean_absolute_difference_as_percent_of_the_mean_size": 3.4, "mean_absolute_difference_in_changes_between_members_as_percent_of_their_mean_size": 19.2}, "ωB97M(2) against ωB97M-V": {"on_each_member's_sign": {"agree": 8, "disagree": 0}, "on_each_pair's_order": {"agree": 27, "disagree": 0, "too_close_to_tell": 1}, "mean_difference": 5.08, "mean_absolute_difference_as_percent_of_the_mean_size": 2.6, "mean_absolute_difference_in_changes_between_members_as_percent_of_their_mean_size": 11.0}, "CCSD(T) against ωB97M-V": {"on_each_member's_sign": {"agree": 8, "disagree": 0}, "on_each_pair's_order": {"agree": 28, "disagree": 0}, "mean_difference": -2.91, "mean_absolute_difference_as_percent_of_the_mean_size": 2.3, "mean_absolute_difference_in_changes_between_members_as_percent_of_their_mean_size": 12.2}}}, {"quantity": "the length of the bond that breaks, in Å", "methods_and_checks": ["Relaxed in PBE0-D3(BJ), in the DFT code. On 33 measured gas-phase bond lengths, PBE0-D3(BJ) is off by a mean of 0.009 Å (0.5%), and passes the marks that were set beforehand."], "members": [{"member": "TeH (X = H)", "PBE0-D3(BJ)": 1.659}, {"member": "TeMe (X = Me)", "PBE0-D3(BJ)": 2.135}, {"member": "TeF (X = F)", "PBE0-D3(BJ)": 1.904}, {"member": "TeCl (X = Cl)", "PBE0-D3(BJ)": 2.31}, {"member": "TeBr (X = Br)", "PBE0-D3(BJ)": 2.456}, {"member": "TeI (X = I)", "PBE0-D3(BJ)": 2.644}, {"member": "Te(NMe2) (X = NMe2, dimethylamido)", "PBE0-D3(BJ)": 1.976}, {"member": "Te(OH) (X = OH, hydroxo)", "PBE0-D3(BJ)": 1.952}]}]}